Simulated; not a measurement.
{"film": "amorphous In–Zn oxide (In:Zn = 1:3)", "defect": "one added H", "method": "Plane-wave PAW DFT in VASP 6.6.1, with the potentials In_d, Ga_d_GW, Zn, O and H, at 450 eV, in a periodic amorphous cell of about 72 metal atoms, made self-consistent at the one k-point (¼, ¼, ¼). Each run begins with a rough one in PBEsol, which in a charged cell gives a BRMIX warning, as it starts from neutral atoms. Every run is a single point at a structure that r²SCAN relaxed in our DFT code, in a cell that a learned potential had quenched. A defect's structure is a minimum from a search about one site. It needn't be the lowest there, nor its charge the stable one. The cell has one defect for about 100 O, and a uniform background cancels any charge. Its O are matched to the perfect film's by the least movement, which also names any vacant site, and a distance from the defect is from the nearest of that site and its H. r²SCAN and LAK are meta-GGAs, and HSE06 is a screened hybrid. A shift is a core electron's binding energy, as XPS sees it, less its element's mean in the perfect cell. An initial-state shift has no hole, and is that of the depth of r²SCAN's 1s level, for the metals too. A shift with the hole comes from the cost in total energy of taking an electron from one atom's O 1s, In 3d, Ga 2p or Zn 2p shell and out of the cell, while the valence electrons relax, without spin, and the atoms and the other core electrons are held. That cost less the 1s level's depth is set against its mean over eight O, or two atoms of that metal, drawn at random from the perfect cell, and the difference is added to the initial-state shift. A defect's cell is aligned with the perfect one on the levels of the half of the atoms that lie furthest from the defect. The atoms described are any hydroxyl's O, the nearest metal to any H on metal and, where electrons are trapped, the nearby metal or pair of metals whose spheres gain most s electrons in r²SCAN. Beside an H, those must also match the metals that hold the electrons in our DFT code. If that leaves no O or no metal, the most changed one is added, which is that within 4 Å whose 1s level the defect moves most, up or down. In, Ga and Zn count as bonded to O within 2.65, 2.35 and 2.5 Å, and to H within 2.45, 2.2 and 2.25, and H to O within 1.3.", "film's_making": "The film is modelled by 7 cubic, periodic and stoichiometric cells of 153 atoms, with no surface and no hydrogen of their own. A learned potential cooled each from a melt, at 30 K/ps from 1,900 to 700 K, at no pressure. Most compositions were cooled more slowly, but those like this one then tend to crystallise. 3 more of this film's cells were dropped for beginning to crystallise. r²SCAN relaxed the cells to zero pressure, though a cube keeps a shear stress of about 1 GPa, and aged them: it put a vacancy (neutral, and +2) or a proton at each O, or a hydride beside each metal atom, relaxed, undid that and relaxed again, and kept any form that was over 0.04 eV lower with no O–O or metal–metal bond. A wider search can still find lower ones. A sputtered or ALD film isn't made so, and its structure may differ.", "known_errors": "An initial-state shift can have the wrong sign beside a defect: in our first 450 or so defects, r²SCAN's hole added 0.4 to 1.0 eV at a hydroxyl, and took 0.3 to 1.0 eV from a metal with trapped electrons, 0.2 ± 0.1 from a hydride's metal and 0.1 ± 0.2 from an O beside a vacancy. Beside a charged defect that was alone, with no free carriers, the shifts would be roughly 0.2 eV higher for each positive charge and lower for each negative one, which can be 100% of them, and that isn't added. The few drawn atoms leave the zero of the shifts with a hole unsure by about 0.04 eV, or 8% of a shift of 0.5 eV. In five defects' cells, a cutoff of 600 eV or four k-points moved r²SCAN's shifts by at most 0.01 eV, or 2% of their mean size. Between gases, such shifts were within about 5% of those of PySCF with all electrons, though each metal had only two or three gases. No larger cell was tried, and no second code has repeated a film.", "lab_check": "Against hydroxyls' measured O 1s shifts in eight crystalline hydroxides and oxyhydroxides, r²SCAN's were 14% (0.16 eV) off on average, mostly too small, which passes our bar of 25%. LAK's and HSE06's were 12% off. In amorphous InGaZnO₄, ZnGa₂O₄ and ZnAl₂O₄, seven separations of O 1s from a metal's line, less the same in that metal's own oxide, were 92% (0.23 eV) off in r²SCAN, which misses that bar, though the sources themselves scatter by 0.1 to 0.3 eV. The shifts of metal–metal bonds in GaSe and InSe had the right sign and were 33% too small, but are too few for a test. No shift at a vacancy or a hydride was checked.", "series": "XPS shifts: added H atoms in amorphous In–Zn oxide (In:Zn = 1:3)", "cell": {"name": "cell 5, site 93", "atoms_with_no_defect": "In18 Zn54 O81", "side_Å": 12.4, "film's_density_g/cm³": 6.03}, "charge": "−1", "hydrogen_is": "H on metal", "atoms_within_4_Å_of_the_defect_or_described_below,_by_their_numbers_in_this_cell,_xyz_in_Å": "H 153: 0.00 0.00 0.00; Zn 51: 0.59 -0.52 1.41; In 7: 0.69 1.68 -0.46; O 133: -2.00 -1.35 -0.16; O 93: -1.17 1.61 -1.58; Zn 30: -2.51 0.44 -0.85; O 104: 0.65 -1.30 -2.34; O 95: 2.50 1.06 0.53; O 135: 1.96 -1.84 1.04; O 121: -2.40 1.13 1.27; O 144: 0.43 0.82 2.84; Zn 44: -0.91 -2.77 0.89; Zn 26: -2.47 -0.76 1.70; In 11: -1.37 -1.97 -2.06; O 146: -0.88 -1.69 2.54; O 79: 0.10 3.20 0.84; In 12: 1.70 -2.78 -1.32; O 122: 1.62 2.15 -2.27; Zn 53: 3.47 -0.62 0.39; Zn 52: 1.45 0.21 -3.24; O 91: -0.28 -3.49 -0.81; Zn 56: 2.27 1.62 2.35; Zn 41: -1.82 3.17 0.80; Zn 68: -1.52 1.55 3.13; O 82: -2.88 -0.49 -2.73", "about_this_form": ["This form came from a search for H on metal, which usually isn't the lowest at this charge: in r²SCAN a hydroxyl beside a metal–metal bond is often lower."], "atoms": [{"line": "O 1s of atom 133", "is": "the most changed O within 4 Å", "neighbours_(and_how_many_O_each_metal_has)": "Zn at 1.99 Å (5 O), Zn at 2.01 Å (4 O), Zn at 2.07 Å (4 O), In at 2.09 Å (6 O)", "from_the_defect_Å": 2.42, "in_the_perfect_film": "Zn at 2.02 Å (4 O), Zn at 2.08 Å (4 O), Zn at 2.09 Å (5 O), In at 2.19 Å (6 O), Zn at 2.19 Å (4 O)", "moved_from_there_Å": 0.89, "initial-state_shift_in_r²SCAN_eV": -0.76, "of_which_the_change_from_the_perfect_film_eV": -0.87, "shift_with_the_hole_eV": {"r²SCAN": -0.72, "LAK": -0.74, "HSE06": -0.73}}, {"line": "Zn 2p of atom 51", "is": "the nearest metal to an H on metal", "neighbours": "O at 1.94, 1.97 and 2.20 Å; H at 1.61 Å; nearest metal Zn at 2.76 Å", "from_the_defect_Å": 1.61, "in_the_perfect_film": "O at 2.01, 2.02, 2.03 and 2.06 Å; nearest metal Zn at 2.78 Å", "moved_from_there_Å": 0.49, "initial-state_shift_in_r²SCAN_eV": 0.67, "of_which_the_change_from_the_perfect_film_eV": 0.35, "shift_with_the_hole_eV": {"r²SCAN": 0.33, "LAK": 0.33, "HSE06": 0.32}}], "other_atoms_within_4_Å": {"columns": "the atom (and its neighbours), its distance from the defect in Å, its initial-state shift in r²SCAN, and the change in that from the perfect film, in eV", "rows": ["In 7 (4 O and 1 H, was 5 O) 1.87 -0.04 -0.04", "O 93 (In2Zn) 2.54 -0.31 -0.14", "Zn 30 (5 O) 2.69 -0.23 -0.27", "O 104 (In2Zn) 2.75 -0.22 0.06", "O 95 (InZn2, was InZn3) 2.77 -0.43 -0.67", "O 135 (InZn3) 2.88 -0.01 -0.11", "O 121 (Zn5) 2.94 -0.31 -0.08", "O 144 (Zn4) 2.99 0.12 0.11", "Zn 44 (4 O) 3.05 0.13 -0.15", "Zn 26 (4 O) 3.10 -0.13 -0.14", "In 11 (6 O) 3.16 -0.07 -0.20", "O 146 (Zn5, was Zn4) 3.18 0.30 0.35", "O 79 (In2Zn2) 3.31 -0.04 -0.04", "In 12 (6 O) 3.52 0.03 0.04", "O 122 (InZn3) 3.53 0.21 0.17", "Zn 53 (4 O) 3.55 -0.03 -0.48", "Zn 52 (4 O) 3.55 -0.07 0.25", "O 91 (In2Zn2) 3.59 -0.07 -0.03", "Zn 56 (4 O) 3.65 -0.29 -0.16", "Zn 41 (4 O) 3.74 -0.07 -0.10", "Zn 68 (5 O) 3.81 0.04 0.08", "O 82 (In2Zn2) 4.00 0.10 -0.20"]}, "initial-state_shifts_in_r²SCAN_of_the_cell's_81_O": {"mean_change_from_the_perfect_film_of_the_12_within_4_Å_eV": -0.12, "greatest_eV": {"here": 0.92, "at_the_same_sites_in_the_perfect_film": 0.92}, "number_over_+0.8_eV": {"here": 1, "at_the_same_sites_in_the_perfect_film": 1}}, "rough_addition_to_the_shifts_beside_the_defect_if_it_were_alone,_with_no_background_or_free_carriers,_as_a_point_charge_in_the_film's_calculated_static_permittivity_eV": -0.2, "mean_seconds_for_one_hole_on_16_vCPUs,_with_the_last_two_starting_from_r²SCAN's_orbitals": {"the start in PBEsol": 274, "r²SCAN": 414, "LAK": 584, "HSE06": 1838}, "run_times": ["r²SCAN ground state, with core levels and field gradients, in VASP, 2 runs (153 to 154 atoms): 571 to 625 s each on 16 vCPUs (AMD EPYC).", "single points with a core hole in r²SCAN, then LAK, then HSE06, in VASP, 2 runs (154 atoms): 2,243 to 3,979 s each on 16 vCPUs (AMD EPYC, Intel Xeon).", "LAK ground state, with core levels and field gradients, in VASP (154 atoms): 607 s on 16 vCPUs (AMD EPYC).", "HSE06 ground state, with core levels and field gradients, in VASP (154 atoms): 2,180 s on 16 vCPUs (AMD EPYC)."]}